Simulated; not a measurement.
{"formula": "Y3CuO6", "space_group": "P-1", "property": "point defect", "of": {"defect": "V on Cu's site"}, "method": {"name": "HSE06 supercell at one k-point, with the atoms held where r²SCAN left them after a search in PBEsol, and corrected for its size", "program": "VASP 6.6.1, with our DFT code for the band gap and the permittivities, and pydefect 0.10.1 for the correction", "known_error": "Twelve levels of V to Ni in five semiconductors, none an oxide or halide, lay 0.2 eV too near the valence band on average and up to 0.75."}, "notes": ["Charges from +2 to 0 were calculated, in a supercell of 60 atoms whose images lie 9.9 Å apart. There, at one mean-value k-point, away from Γ, VASP relaxed 14 defect structures with PBEsol, and then, with r²SCAN, the best at each charge that the defect held. A relaxation stops, often at its first step in the second functional, once it is predicted to gain under 4 meV more in the first or 8 meV in the second, and that gain is counted. One that runs out of steps may have up to 50 meV left. The size correction (after Kumagai and Oba) uses a static permittivity of 12 to 21 by axis.", "Only the nearest neighbours are listed, so longer bonds may be left out.", "The remaining notes are on the crystal's structure and ground state.", "In our tests on oxides and fluorides of Cu or Ag that is beyond divalent, the gap in r²SCAN was typically 45 to 65% narrower than HSE06's, which may itself be too wide."], "caution": "Some of these results are doubtful; see the notes after them.", "structure": {"cell": {"a": 3.579, "b": 5.394, "c": 6.826, "alpha": 91.11, "beta": 102.29, "gamma": 91.53}, "sites": [["Y", "1a", 0, 0, 0], ["Y", "2i", 0.3908, 0.468, 0.73], ["Cu", "1b", 0, 0, 0.5], ["O", "2i", 0.1236, 0.8049, 0.302], ["O", "2i", 0.1499, 0.2904, 0.388], ["O", "2i", 0.4798, 0.7428, 0.9788]], "relaxed_in": "r²SCAN", "starting_structure": "a calculated one from the Open Quantum Materials Database"}, "values": {"host_band_gap_eV": 2.26, "stable_charges": [2, 1, 0], "further_charges_may_be_stable": true, "transition_levels": [{"charges": "+2/+1", "above_valence_band_eV": 0.74, "below_conduction_band_eV": 1.52}, {"charges": "+1/0", "above_valence_band_eV": 1.6, "below_conduction_band_eV": 0.65}]}, "ground_state": {"method": "r²SCAN", "program": "our DFT code", "energy_above_hull_meV_per_atom": 20, "magnetic_order": "none"}, "notes_on_the_results": {"notes": ["VASP then ran HSE06 on three of the defect's structures and on the perfect cell, with the atoms held. Those are the states that were stable in r²SCAN or might become so, with any other spin that lay lowest in PBEsol but that neither of the two could hold, and the hybrid hasn't tested any other charge. The valence-band top is the perfect cell's highest level, moved by r²SCAN's step from its k-point to the true top, and the gap of 2.3 eV is HSE06's by our DFT code.", "As the Fermi level rises through the gap, the defect's charge goes from +2 to +1, then 0. (+2/+1) lies 0.74 eV above the valence-band top and 1.52 eV below the conduction-band bottom. (+1/0) lies 1.60 eV above the valence-band top and 0.65 eV below the conduction-band bottom. No negative state was found to be stable in the gap.", "Counting from the valence-band top, the study from r²SCAN's energies, in the same gap, has (+2/+1) at 1.19 eV; (+1/0) not settled.", "At a charge of +2, it has 5 O at 1.79 to 1.90 Å, where Cu had 4 O at 1.83 to 1.87 Å, and lies 0.6 Å off the site, and one O atom has moved 1.0 Å towards the defect's site. At a charge of +1, with one unpaired electron and 68% of the atoms' spin on one Cu, it has 5 O at 1.80 to 1.89 Å, where Cu had 4 O at 1.83 to 1.87 Å, and lies 0.6 Å off the site, and one O atom has moved 1.1 Å towards the defect's site. At a charge of 0, with two unpaired electrons and 59% of the atoms' spin on two Cu, it has 5 O at 1.80 to 1.86 Å, where Cu had 4 O at 1.83 to 1.87 Å, and lies 0.6 Å off the site, and one O atom has moved 1.0 Å towards the defect's site.", "At a charge of 0, HSE06 leaves a force of 1.3 eV/Å, net of any in the perfect cell, on an atom, so that state might gain up to some tenths of an eV by relaxing.", "Where V has a partly filled d or f shell, its levels are less sure, since its structures and spins come from semilocal functionals, and a hybrid too can misplace such a shell. No run was made at a negative charge, since the search stops where PBEsol shows no level of the defect's own for more electrons, so such a state isn't ruled out."]}, "run_times": {"this_property": ["Our DFT code, r²SCAN single point (10 atoms, 84 k-points): 9 s on 4 vCPUs (AMD EPYC).", "Our DFT code, HSE06 single point with band energies (10 atoms, 128 k-points, bands at 1 k-point): 2.6 min on 16 vCPUs (AMD EPYC).", "Our DFT code, r²SCAN single point with band energies (10 atoms, 144 k-points, bands at 4 k-points): 10 s on 4 vCPUs (AMD EPYC).", "Our DFT code, r²SCAN DFPT Γ-point phonons, permittivity and Born charges with their ground state (10 atoms, 192 k-points, further k-points of its own for the field's response): 38 s on 16 vCPUs (Intel Xeon).", "pydefect, finite-size charge corrections, 12 runs: 2 to 4 s each on 4 vCPUs, summing to 29 s.", "Its runs, timed or not, include those on the perfect crystal, and the semilocal search for the defect's structures."]}}